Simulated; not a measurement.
{"material": "amorphous SiO₂/largely crystalline HfO₂ with an oxide layer of 75% W and 25% Ce", "family": "dipole layers between amorphous silica and largely crystalline hafnia", "design": {"dopant": "W", "codopant": "Ce", "share": 25}, "added_cations_1e14_per_cm2": {"Ce": 1.81, "W": 5.44}, "method": "Learned potentials made this structure. NEP89 quenched the two films, and PET-MAD relaxed them, and then, with every mass set to 25 u, melted the middle of the stack at 5000 K, held it at 3200 K for 4.5 ps, cooled it to 1400 K in 9 ps and then to 100 K, and relaxed it. r²SCAN at 500 eV (PAW, Γ point, dipole correction) then relaxed it for up to 12 steps, towards 0.12 eV/Å. Atoms tagged 0 stayed where the potentials put them, and those tagged 2 moved as one body. The undoped stacks' and crystalline oxides' values were calculated beforehand in the DFT code, with the same PAW files. A threshold shift is the vacuum step of a blank, which is the same stack with a layer of HfO₂, less this stack's.", "check_against_measurements": "This method missed its check: for six elements, differences between mean shifts were 0.32 V off, where 0.25 was allowed and predicting no change gives 0.44. That supports a large change's direction, and not its size. The other quantities are unchecked. No measured shift was compared for Ce. No measured shift was compared for W.", "limits": "There is no silicon channel, gate metal or fixed charge, and the layer was put at the interface by hand. The potentials have no explicit long-range electrostatics. PET-MAD's energies favour large dipoles more than r²SCAN's do, so it probably exaggerates differences between layers. The slab's free faces can set its gap. The melt's height is fixed by an assumed volume for each oxide, which the added thickness mostly repeats.", "note": "This is one small glass. Its step scatters from glass to glass by 0.6 to 1.2 V, depending on the layer, so only the mean of many is a prediction. A state's shares are as the DFT code divides it among the atoms, and another division would give other shares.", "zero_of_the_shifts": "The blank only adds HfO₂ to HfO₂, which should shift nothing, yet its vacuum step lies 0.26 ± 0.05 V from that of the stack with no layer, for an unknown cause. So the zero of these shifts is unsure by about that much, and those from the blank were mostly more negative than the measured ones.", "threshold_shift_of_all_cells_V": {"mean": -0.38, "standard_error": 0.066, "cells": 123, "mean_from_the_stack_with_no_layer": -0.108}, "r2SCAN": {"vacuum_step_hafnia_less_silica_eV": -1.047, "slab_gap_eV": 1.303, "highest_filled_state_shares": {"O": 0.95, "Si": 0.0, "Hf": 0.03, "W": 0.02, "Ce": 0.0}, "lowest_empty_state_shares": {"O": 0.04, "Si": 0.0, "Hf": 0.0, "W": 0.0, "Ce": 0.95}, "threshold_shift_V": -0.593, "largest_force_left_eV_per_angstrom": 0.071, "dopants": {"Ce": {"effective_coordination_number": 5.28, "oxygen_bond_angstrom": 2.24, "share_of_its_oxygens_on_Si": 0.5, "share_of_its_oxygens_on_Hf": 0.42}, "W": {"effective_coordination_number": 4.14, "oxygen_bond_angstrom": 1.812, "share_of_its_oxygens_on_Si": 0.27, "share_of_its_oxygens_on_Hf": 0.54}}, "Si_O_Si_bridges": 42, "oxygens_on_one_Si": 12, "O_O_bonds": 0}, "HSE06_on_that_structure": {"vacuum_step_hafnia_less_silica_eV": -1.11, "slab_gap_eV": 2.694}, "structure_from_the_learned_potentials": {"cell_angstrom": [10.5, 10.5, 30.0], "elements": "O O Si O Si O Si O O O O Si O Si O O Si O O O O O O Si O O O O Si O O O Si Si Si O O Si O O Si O Si O O Si Si O O Si O Si Si O Si Si O O O O O O O O O O O Si O O Si Si O O Hf Hf O O O Hf Hf O O O O Hf Hf O Hf O Hf Hf O O O O O O O Hf Hf O O O O O O O O O Hf Hf O O O Hf Hf O O Hf O Hf O O O O Hf O Hf Hf O Hf Hf O O O O O Hf O Hf O O O O O O W O W Ce O O O W W O O O O Ce O O O O O O O W O W O O O", "tags": "000011001110110101010000001100001000010110110011101011110100011001001010111221221112122122212111212211112111122112121222212221112221122212121221111111111111111111111111111111", "positions_angstrom": [[2.664, 7.051, 7.34], [5.564, 3.476, 7.812], [6.219, 0.589, 6.842], [2.446, 10.055, 8.752], [4.916, 6.157, 12.775], [7.994, 2.188, 14.073], [6.163, 3.412, 6.311], [1.375, 8.033, 5.308], [9.855, 8.476, 11.702], [6.728, 6.874, 9.892], [1.189, 5.578, 14.27], [8.824, 4.387, 7.129], [5.309, 7.475, 11.954], [5.564, 3.365, 11.502], [7.292, 1.156, 7.954], [0.742, 6.284, 11.764], [5.41, 6.345, 5.818], [4.102, 7.129, 9.668], [6.736, 7.254, 5.509], [0.166, 10.328, 10.022], [0.376, 8.959, 7.559], [8.032, 5.595, 7.809], [9.531, 3.603, 8.37], [0.558, 3.048, 8.392], [3.46, 4.846, 8.39], [6.916, 9.828, 6.107], [7.753, 9.662, 19.442], [6.88, 2.601, 10.996], [0.179, 8.973, 5.961], [4.008, 6.889, 5.124], [3.392, 2.081, 8.412], [5.607, 4.732, 5.494], [1.789, 5.529, 12.731], [7.649, 8.38, 6.299], [3.836, 6.4, 8.268], [9.908, 4.815, 5.989], [5.872, 1.86, 5.845], [4.376, 1.908, 13.996], [5.21, 6.528, 7.416], [1.16, 7.961, 9.822], [0.941, 2.851, 11.606], [7.77, 8.082, 7.91], [5.443, 7.775, 10.366], [9.352, 6.724, 9.791], [9.162, 8.438, 5.662], [3.307, 0.58, 7.79], [7.99, 6.813, 8.89], [9.365, 0.472, 12.437], [1.886, 4.033, 12.16], [0.934, 4.253, 5.883], [3.299, 6.075, 12.832], [4.21, 3.451, 8.676], [9.377, 1.829, 13.34], [3.211, 2.76, 14.727], [1.015, 9.357, 9.004], [9.549, 9.978, 11.18], [0.987, 2.714, 5.262], [4.544, 3.409, 10.244], [1.383, 4.032, 7.413], [1.86, 5.415, 5.25], [4.829, 0.07, 7.538], [0.974, 2.909, 9.968], [9.958, 2.967, 12.291], [2.594, 0.757, 6.335], [7.766, 3.491, 6.33], [8.148, 9.991, 10.4], [0.278, 0.039, 5.454], [2.464, 6.873, 5.72], [5.497, 9.36, 10.128], [0.528, 1.597, 7.643], [0.012, 7.321, 10.775], [1.073, 1.298, 6.113], [1.891, 0.818, 15.941], [4.802, 5.066, 19.23], [8.668, 5.258, 20.72], [2.508, 8.691, 24.456], [1.038, 8.694, 23.062], [2.09, 5.196, 19.206], [9.009, 8.702, 22.855], [2.51, 1.69, 24.455], [8.986, 8.628, 20.714], [5.383, 6.88, 17.18], [7.603, 7.059, 20.763], [1.363, 10.443, 24.876], [9.765, 10.486, 21.203], [2.509, 5.188, 24.453], [10.426, 3.441, 23.34], [10.196, 3.387, 21.203], [7.763, 5.193, 24.44], [3.807, 6.94, 24.825], [5.172, 6.942, 23.35], [3.47, 1.574, 20.86], [3.806, 10.441, 24.83], [10.088, 5.2, 19.296], [2.521, 10.376, 20.657], [2.488, 8.282, 18.79], [9.009, 1.692, 22.858], [7.136, 1.558, 19.62], [1.041, 5.19, 23.057], [5.17, 10.442, 23.352], [3.487, 5.185, 20.736], [2.966, 4.764, 16.52], [7.681, 3.481, 21.051], [1.04, 10.494, 18.124], [3.755, 8.696, 22.869], [4.017, 0.042, 17.584], [10.195, 6.955, 21.184], [4.911, 3.448, 21.25], [2.166, 8.64, 16.09], [6.284, 8.693, 23.056], [5.173, 3.441, 23.349], [0.88, 6.873, 19.383], [2.34, 7.01, 20.911], [6.287, 1.69, 23.063], [7.68, 7.446, 18.123], [10.428, 6.942, 23.338], [3.578, 8.643, 20.726], [9.06, 6.945, 24.808], [6.616, 10.44, 24.874], [7.762, 8.693, 24.441], [9.012, 5.194, 22.854], [6.08, 6.732, 19.29], [1.362, 3.442, 24.876], [9.058, 10.445, 24.818], [3.759, 1.689, 22.869], [1.917, 2.477, 18.05], [0.868, 3.576, 19.491], [7.297, 5.052, 19.194], [7.764, 1.691, 24.445], [10.424, 10.445, 23.342], [3.807, 3.437, 24.825], [6.169, 3.413, 19.606], [8.892, 1.785, 20.671], [6.287, 5.193, 23.055], [6.617, 3.445, 24.87], [1.365, 6.939, 24.871], [4.887, 6.834, 21.154], [9.057, 3.443, 24.811], [5.774, 0.087, 19.102], [3.758, 5.188, 22.869], [0.08, 1.471, 17.007], [1.04, 1.693, 23.06], [6.618, 6.944, 24.869], [9.961, 8.351, 18.971], [2.362, 3.279, 20.834], [0.779, 6.437, 17.155], [8.622, 2.188, 16.661], [8.184, 9.112, 17.606], [4.924, 8.887, 15.319], [1.775, 0.672, 14.022], [6.588, 0.71, 9.921], [6.054, 2.988, 17.353], [1.571, 1.502, 12.305], [6.75, 10.176, 17.311], [1.319, 5.155, 16.077], [5.918, 7.553, 15.634], [5.545, 6.34, 14.271], [9.984, 2.081, 18.949], [5.628, 4.837, 12.162], [0.364, 3.712, 16.445], [3.722, 2.464, 16.962], [4.584, 1.881, 19.184], [1.228, 9.613, 13.722], [0.017, 1.576, 14.534], [7.596, 8.264, 15.799], [5.048, 0.035, 21.149], [9.476, 10.134, 16.838], [5.126, 8.653, 19.352], [7.188, 2.802, 15.808], [5.555, 1.888, 15.117], [2.435, 9.584, 17.49], [7.414, 4.458, 15.491], [3.629, 0.451, 13.806], [4.861, 2.356, 12.556]]}, "structure_after_r2SCAN": {"cell_angstrom": [10.5, 10.5, 30.0], "elements": "O O Si O Si O Si O O O O Si O Si O O Si O O O O O O Si O O O O Si O O O Si Si Si O O Si O O Si O Si O O Si Si O O Si O Si Si O Si Si O O O O O O O O O O O Si O O Si Si O O Hf Hf O O O Hf Hf O O O O Hf Hf O Hf O Hf Hf O O O O O O O Hf Hf O O O O O O O O O Hf Hf O O O Hf Hf O O Hf O Hf O O O O Hf O Hf Hf O Hf Hf O O O O O Hf O Hf O O O O O O W O W Ce O O O W W O O O O Ce O O O O O O O W O W O O O", "tags": "000011001110110101010000001100001000010110110011101011110100011001001010111221221112122122212111212211112111122112121222212221112221122212121221111111111111111111111111111111", "positions_angstrom": [[2.664, 7.051, 7.34], [5.564, 3.476, 7.812], [6.219, 0.589, 6.842], [2.446, 10.055, 8.752], [4.984, 6.115, 12.696], [8.147, 2.051, 13.948], [6.163, 3.412, 6.311], [1.375, 8.033, 5.308], [9.912, 8.372, 11.673], [6.755, 6.869, 9.883], [1.27, 5.402, 14.143], [8.824, 4.387, 7.129], [5.37, 7.471, 11.935], [5.697, 3.358, 11.38], [7.292, 1.156, 7.954], [0.817, 6.166, 11.657], [5.41, 6.345, 5.818], [4.12, 7.114, 9.672], [6.736, 7.254, 5.509], [0.142, 10.258, 9.982], [0.376, 8.959, 7.559], [8.032, 5.595, 7.809], [9.531, 3.603, 8.37], [0.558, 3.048, 8.392], [3.46, 4.846, 8.39], [6.916, 9.828, 6.107], [7.945, 9.432, 19.224], [7.019, 2.689, 10.77], [0.179, 8.973, 5.961], [4.008, 6.889, 5.124], [3.392, 2.081, 8.412], [5.607, 4.732, 5.494], [1.884, 5.437, 12.62], [7.649, 8.38, 6.299], [3.836, 6.4, 8.268], [9.908, 4.815, 5.989], [5.872, 1.86, 5.845], [4.593, 1.73, 13.808], [5.21, 6.528, 7.416], [1.215, 7.917, 9.786], [1.081, 2.769, 11.548], [7.77, 8.082, 7.91], [5.469, 7.769, 10.345], [9.394, 6.695, 9.737], [9.162, 8.438, 5.662], [3.307, 0.58, 7.79], [8.012, 6.81, 8.88], [9.493, 0.36, 12.408], [2.048, 3.949, 12.052], [0.934, 4.253, 5.883], [3.37, 6.038, 12.732], [4.21, 3.451, 8.676], [9.566, 1.711, 13.288], [3.362, 2.523, 14.493], [1.037, 9.32, 8.991], [9.573, 9.867, 11.157], [0.987, 2.714, 5.262], [4.564, 3.37, 10.23], [1.383, 4.032, 7.413], [1.86, 5.415, 5.25], [4.829, 0.07, 7.538], [1.027, 2.875, 9.929], [10.12, 2.87, 12.264], [2.594, 0.757, 6.335], [7.766, 3.491, 6.33], [8.129, 9.902, 10.459], [0.278, 0.039, 5.454], [2.464, 6.873, 5.72], [5.503, 9.35, 10.084], [0.528, 1.597, 7.643], [0.074, 7.244, 10.722], [1.073, 1.298, 6.113], [2.129, 0.616, 15.761], [5.0, 4.852, 19.002], [8.866, 5.06, 20.482], [2.698, 8.482, 24.216], [1.228, 8.485, 22.822], [2.286, 4.99, 18.973], [9.199, 8.493, 22.615], [2.7, 1.48, 24.215], [9.197, 8.426, 20.483], [5.529, 6.748, 17.014], [7.81, 6.865, 20.511], [1.553, 10.233, 24.636], [9.971, 10.281, 20.962], [2.7, 4.978, 24.213], [10.616, 3.231, 23.1], [10.399, 3.18, 20.956], [7.953, 4.984, 24.2], [3.998, 6.731, 24.586], [5.362, 6.732, 23.11], [3.659, 1.369, 20.619], [3.996, 10.231, 24.591], [10.284, 5.0, 19.06], [2.722, 10.165, 20.406], [2.699, 8.068, 18.558], [9.199, 1.482, 22.618], [7.35, 1.344, 19.4], [1.231, 4.981, 22.817], [5.36, 10.232, 23.112], [3.684, 4.973, 20.501], [3.168, 4.549, 16.278], [7.89, 3.276, 20.82], [1.23, 10.275, 17.91], [3.945, 8.486, 22.63], [4.213, -0.147, 17.368], [10.399, 6.755, 20.944], [5.101, 3.234, 21.018], [2.345, 8.451, 15.867], [6.475, 8.483, 22.816], [5.364, 3.231, 23.109], [1.084, 6.67, 19.157], [2.545, 6.803, 20.682], [6.477, 1.48, 22.823], [7.899, 7.222, 17.869], [10.618, 6.732, 23.098], [3.779, 8.439, 20.493], [9.25, 6.736, 24.568], [6.807, 10.23, 24.634], [7.952, 8.484, 24.201], [9.203, 4.984, 22.615], [6.274, 6.525, 19.064], [1.552, 3.232, 24.636], [9.248, 10.235, 24.578], [3.949, 1.479, 22.629], [2.197, 2.239, 17.894], [1.059, 3.38, 19.253], [7.493, 4.848, 18.969], [7.954, 1.481, 24.206], [10.614, 10.235, 23.103], [3.997, 3.228, 24.585], [6.378, 3.205, 19.402], [9.102, 1.577, 20.444], [6.477, 4.984, 22.815], [6.808, 3.236, 24.631], [1.555, 6.73, 24.631], [5.088, 6.622, 20.915], [9.247, 3.234, 24.571], [5.989, -0.124, 18.883], [3.949, 4.978, 22.629], [0.268, 1.23, 16.801], [1.231, 1.483, 22.821], [6.809, 6.734, 24.629], [10.148, 8.153, 18.716], [2.551, 3.07, 20.597], [1.013, 6.284, 16.975], [8.813, 2.029, 16.512], [8.408, 8.888, 17.393], [5.127, 8.795, 15.172], [2.021, 0.543, 13.855], [6.632, 0.691, 9.934], [6.215, 2.801, 17.175], [1.737, 1.404, 12.168], [6.968, 9.968, 17.101], [1.507, 4.961, 15.931], [6.095, 7.439, 15.486], [5.636, 6.203, 14.181], [10.204, 1.858, 18.72], [5.7, 4.811, 12.059], [0.573, 3.525, 16.396], [3.939, 2.244, 16.774], [4.799, 1.675, 18.957], [1.466, 9.497, 13.5], [0.232, 1.434, 14.439], [7.804, 8.078, 15.564], [5.237, -0.165, 20.919], [9.67, 9.937, 16.581], [5.337, 8.454, 19.139], [7.388, 2.65, 15.665], [5.73, 1.739, 14.967], [2.635, 9.378, 17.273], [7.616, 4.312, 15.386], [3.868, 0.272, 13.555], [5.161, 2.216, 12.407]]}, "run_times": ["melt and quench of 2 cells with the learned potential PET-MAD, 64 runs (174 atoms): 2,205 to 5,605 s each on 4 vCPUs (AMD EPYC, Intel Xeon).", "r²SCAN relaxation, 128 runs (174 atoms): 479 to 16,549 s each on 16 vCPUs (AMD EPYC, Intel Xeon).", "HSE06 single point, 4 runs (174 atoms): 662 to 1,140 s each on 16 vCPUs (AMD EPYC, Intel Xeon)."]}